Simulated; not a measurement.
{"formula": "K2SiO3", "space_group": "P2_1/c", "property": "relaxed structure and ground state", "method": {"name": "r²SCAN0", "program": "dft", "in_general": "The crystal is relaxed with density functional theory in a plane-wave PAW code, using r²SCAN0, a hybrid of r²SCAN with a quarter of exact exchange, with spin. DFT starts from a learned potential's guess (PET-MAD or PET-OMat) where that lies near the starting structure, and from the starting structure too where the guess goes far. A few collinear magnetic orders are tried wherever a moment survives, and the relaxation keeps the starting symmetry unless such an order lowers it. All this is at 0 K, for perfectly ordered crystals, without zero-point energy, spin–orbit coupling, a Hubbard U or long-range dispersion forces. Here r²SCAN relaxes each crystal first and searches its magnetic orders. r²SCAN0 then relaxes it again on a coarser k-mesh, and its energy is corrected to the usual mesh by the change that r²SCAN shows between the two. In HSE06, where we tested it, that leaves an error of about 2 meV per atom in an insulator, and up to 20 in a metal. Where both functionals give a crystal no moments and a gap of over 0.15 eV, and r²SCAN shows that the coarser mesh displaces its structure, that is corrected in the same way."}, "structure": {"cell": {"a": 6.24, "b": 12.725, "c": 15.66, "beta": 107.28}, "sites": [["K", "4e", 0.0216, 0.1139, 0.4186], ["K", "4e", 0.1091, 0.1182, 0.8606], ["K", "4e", 0.1147, 0.6976, 0.3005], ["K", "4e", 0.2725, 0.5843, 0.5282], ["K", "4e", 0.3439, 0.505, 0.7797], ["K", "4e", 0.424, 0.6431, 0.9978], ["Si", "4e", 0.1728, 0.1192, 0.6362], ["Si", "4e", 0.2732, 0.1515, 0.1023], ["Si", "4e", 0.4683, 0.2459, 0.2863], ["O", "4e", 0.062, 0.5856, 0.8517], ["O", "4e", 0.1016, 0.0633, 0.1141], ["O", "4e", 0.1335, 0.2352, 0.5842], ["O", "4e", 0.2785, 0.7317, 0.6571], ["O", "4e", 0.2848, 0.0405, 0.5827], ["O", "4e", 0.306, 0.1957, 0.337], ["O", "4e", 0.3502, 0.1436, 0.737], ["O", "4e", 0.393, 0.1304, 0.0279], ["O", "4e", 0.4693, 0.1699, 0.1999]], "relaxed_in": "r²SCAN0", "starting_structure": "a measured one from the Crystallography Open Database", "before_relaxation": {"space_group": "P2_1/c", "cell": {"a": 6.27, "b": 12.808, "c": 15.788, "beta": 107.47}, "sites": [["K", "4e", 0.0203, 0.1136, 0.4194], ["K", "4e", 0.1092, 0.1185, 0.8619], ["K", "4e", 0.1189, 0.6938, 0.3005], ["K", "4e", 0.2738, 0.5856, 0.5283], ["K", "4e", 0.3442, 0.5062, 0.7802], ["K", "4e", 0.4253, 0.645, 0.9961], ["Si", "4e", 0.1718, 0.1206, 0.6372], ["Si", "4e", 0.2729, 0.1506, 0.1034], ["Si", "4e", 0.467, 0.245, 0.2875], ["O", "4e", 0.0604, 0.5869, 0.8501], ["O", "4e", 0.1018, 0.0627, 0.1131], ["O", "4e", 0.1327, 0.2363, 0.5846], ["O", "4e", 0.28, 0.7324, 0.655], ["O", "4e", 0.2825, 0.0426, 0.5838], ["O", "4e", 0.3049, 0.1966, 0.3375], ["O", "4e", 0.3492, 0.1441, 0.7373], ["O", "4e", 0.3991, 0.1306, 0.0325], ["O", "4e", 0.4681, 0.1689, 0.2026]]}}, "values": {"volume_Å3_per_atom": 16.49, "density_g_per_cm3": 2.59, "formation_energy_eV_per_atom": -2.556, "band_gap_eV": 6.67, "least_direct_gap_eV": 6.67, "magnetic_order": "none"}, "measured": ["Measured at an unlisted temperature: a = 6.270 Å, b = 12.808 Å, c = 15.788 Å and β = 107.47° (Revue de Chimie Minerale 18, 593, 1981; COD 1530995). The relaxed volume is 1.8% smaller. In the measured cell, the relaxed fractional coordinates put every atom within 0.08 Å of its measured place."], "notes_on_the_results": {"notes": ["Relaxed K₂SiO₃: space group P2_1/c, 72 atoms in the primitive cell, 16.49 Å³ per atom, 2.59 g/cm³", "Neighbours: K1 has 6 O at 2.69 to 2.92 Å. K2 has 6 O (5 at 2.70 to 2.80 and 1 at 3.20 Å). K3 has 6 O at 2.62 to 2.92 Å [2 more O at 3.44 to 3.53 Å]. K4 has 5 O at 2.56 to 2.83 Å [1 more O at 3.48 Å]. K5 has 6 O at 2.57 to 2.78 Å [1 more O at 3.42 Å]. K6 has 6 O at 2.72 to 3.31 Å [2 more O at 3.53 to 3.57 Å]. Si1, Si2 and Si3 have 4 O at 1.58 to 1.67 Å [SiO₄ tetrahedron, angles 103 to 118°]. O1 and O5 have 1 Si at 1.59 Å and 5 K at 2.57 to 3.20 Å. O2 and O6 have 1 Si at 1.59 to 1.60 Å and 5 K at 2.69 to 2.86 Å. O3, O7 and O9 have 2 Si at 1.66 to 1.67 Å (130 to 134° apart) and 2 K at 2.62 to 2.92 Å. O4 has 1 Si at 1.59 Å and 5 K (4 at 2.73 to 2.87 and 1 at 3.31 Å). O8 has 1 Si at 1.58 Å and 4 K at 2.56 to 3.17 Å. The shortest Si–Si distance is 3.02 Å, K–Si 3.22 Å and K–K 3.34 Å.", "Formation energy: −2.556 eV per atom, from bcc K (space group Im-3m), Si (space group Fd-3m) and O₂ molecules.", "Magnetism: no moments.", "r²SCAN had relaxed the crystal to 16.69 Å³ per atom.", "Band gap (r²SCAN0): 6.67 eV, direct, at Γ. The valence bands are as high at the zone-boundary point k = (0, 0.5, 0.5), to within 0.01 eV. On this structure r²SCAN's gap is 4.58 eV, and direct. Here k is in the reciprocal axes of the conventional cell."]}, "run_times": {"this_calculation": ["The learned potential PET-MAD, first guess at the structure, which DFT may not use (72 atoms): 20 s on 4 vCPUs (AMD EPYC).", "r²SCAN single point, 3 runs (72 atoms): from 61 s to 1.7 min (both of those: 45 k-points) on 16 vCPUs, summing to 3.9 min.", "r²SCAN single point (72 atoms, 4 k-points): 18 s on 4 vCPUs (AMD EPYC).", "r²SCAN relaxation (72 atoms, 8 k-points, 5 steps): 34 s on 16 vCPUs (Intel Xeon).", "r²SCAN0 relaxation (72 atoms, 4 k-points, 6 steps): 2.0 min on 32 vCPUs (Intel Xeon).", "r²SCAN single point with band energies, 2 runs (72 atoms, 8 k-points): 37 s (bands at 20 k-points) and 2.4 min (bands at 37 k-points) on 16 vCPUs (AMD EPYC).", "r²SCAN0 single point with band energies (72 atoms, 4 k-points, bands at 1 k-point): 51 s on 32 vCPUs (AMD EPYC).", "Together these used 3.5 vCPU-hours."]}}